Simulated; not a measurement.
{"formula": "FeGeSi30", "space_group": "P1", "property": "orbital make-up of the electronic states", "method": {"name": "r²SCAN, with Löwdin's projections of the states", "program": "our DFT code", "known_error": "In our tests on 61 crystals, our DFT code and VASP agreed within 0.05 eV on a centre and 1 point on a share nine times in ten, but another choice of orbitals often changes a share by 10 to 60% of itself, and typically moves a centre by 0.1 eV, or by 0.3 for an early metal's d and 0.7 for a metal's p."}, "notes": ["Our DFT code projects the states on free atoms' orbitals, made orthogonal by Löwdin's method, and our own script averages over energy, so counts and shares are approximate.", "A shell's centre is the mean energy of the middle 80% of its filled states, over all its element's atoms, and its marks are the means around their 10% and 90% points. Its count includes its share of the bonds, so a formally empty shell has one too.", "Energies are from the valence-band top, and states are counted down to −12 eV, or −17 for Ge 4s, Ge 4p and Si 3p. A shell may have gaps between its marks, so its centre is a mean and needn't be a level. Weight in a distant band can pull a mark far out, and the centre too.", "The shares of the highest filled and the lowest empty state are means over any states that are degenerate with them. Those within 0.3 eV can differ, since a flatter band nearby can outweigh that state.", "The rest of the states lies in shells that aren't named, such as most elements' outer s, or in no orbital, as between the atoms. Most metals' empty p shells aren't projected on, so their neighbours' counts and shares take in part of that weight.", "The remaining notes are on the crystal's structure and ground state.", "r²SCAN puts the magnetic metals Cr, Fe and Co too low in energy beside many of their compounds, so one that has been made can seem unstable, most of all where that element is among its competing phases.", "In an intermetallic compound, boride, carbide or silicide of a transition metal, the gap in r²SCAN can be too wide as well as too narrow."], "structure": {"cell": {"a": 8.589, "b": 9.408, "c": 9.41, "alpha": 70.52, "beta": 68.58, "gamma": 68.6}, "sites": [["Fe", "1a", -0.0001, -0.0002, 0], ["Ge", "1a", 0.7508, 0.6888, 0.1863], ["Si", "1a", 0.0006, 0.2464, 0.2497], ["Si", "1a", 0.0024, 0.4961, 0.2509], ["Si", "1a", 0.2392, 0.8195, 0.0596], ["Si", "1a", 0.248, 0.0615, 0.5653], ["Si", "1a", 0.2476, 0.5604, 0.8144], ["Si", "1a", 0.2472, 0.8133, 0.3109], ["Si", "1a", 0.2478, 0.5639, 0.0627], ["Si", "1a", 0.249, 0.3091, 0.8139], ["Si", "1a", 0.2503, 0.0606, 0.314], ["Si", "1a", 0.2498, 0.3112, 0.5634], ["Si", "1a", 0.4957, 0.6248, 0.3765], ["Si", "1a", 0.4974, 0.6243, 0.6259], ["Si", "1a", 0.4969, 0.875, 0.8743], ["Si", "1a", 0.499, 0.3759, 0.1251], ["Si", "1a", 0.4992, 0.8746, 0.6237], ["Si", "1a", 0.4996, 0.1235, 0.876], ["Si", "1a", 0.5007, 0.1254, 0.1249], ["Si", "1a", 0.5001, 0.3739, 0.3757], ["Si", "1a", 0.7487, 0.4367, 0.6874], ["Si", "1a", 0.7483, 0.6857, 0.935], ["Si", "1a", 0.7502, 0.1857, 0.6905], ["Si", "1a", 0.7507, 0.9377, 0.4362], ["Si", "1a", 0.7506, 0.1861, 0.4395], ["Si", "1a", 0.7502, 0.434, 0.9374], ["Si", "1a", 0.7597, 0.9439, 0.1798], ["Si", "1a", 0.9992, 0.75, 0.5002], ["Si", "1a", 0.9987, 0.75, 0.7514], ["Si", "1a", 0.9993, 0.9986, 0.761], ["Si", "1a", 0.9995, 0.2391, 0.0003], ["Si", "1a", 0.9998, 0.4987, 0.5011]], "relaxed_in": "r²SCAN", "starting_structure": "a calculated one from the Open Quantum Materials Database"}, "values": {"filled_shells": {"Fe 3d": {"electrons_per_atom": 7.0, "centre_eV": -1.08, "lower_mark_eV": -2.6, "upper_mark_eV": -0.4}, "Ge 4s": {"electrons_per_atom": 1.3, "centre_eV": -9.01, "lower_mark_eV": -11.4, "upper_mark_eV": -4.6}, "Ge 4p": {"electrons_per_atom": 2.8, "centre_eV": -3.31, "lower_mark_eV": -8.3, "upper_mark_eV": -0.9}, "Si 3p": {"electrons_per_atom": 2.8, "centre_eV": -3.41, "lower_mark_eV": -8.2, "upper_mark_eV": -1.1}}, "shares_within_0.3_eV_of_the_valence_band_top_percent": {"Si 3p": 69, "Fe 3d": 22, "Ge 4p": 3, "the rest": 5}, "shares_within_0.3_eV_of_the_conduction_band_bottom_percent": {"Si 3p": 49, "Fe 3d": 30, "Ge 4p": 1, "the rest": 20}, "shares_of_the_highest_filled_state_percent": {"Si 3p": 85, "Fe 3d": 6, "Ge 4p": 4, "the rest": 4}, "shares_of_the_lowest_empty_state_percent": {"Si 3p": 44, "Fe 3d": 34, "the rest": 21}}, "ground_state": {"method": "r²SCAN", "program": "our DFT code", "energy_above_hull_meV_per_atom": 107, "magnetic_order": "none"}, "run_times": {"this_property": ["Our DFT code, r²SCAN single point with density of states (32 atoms, 4×4×4 k-mesh, 392-point k-mesh for the density of states): 4.3 min on 16 vCPUs (AMD EPYC)."]}}